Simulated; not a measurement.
{"fragment": "CHOH", "formula": "CH2O", "covered_by": "Cl*, 6 in the cell, or 5.3 a nm²", "face": "Mo(110)", "about": "Part of a network of reactions for the thermal atomic layer deposition of Mo on itself. The slab was cut from the crystal at rev-vdW-DF2's lattice (a = 3.149 Å), and is 6.7 Å thick, with its lowest 50% of atoms held. In rev-vdW-DF2's tests of this slab with Cl, CO and an adatom, a finer k-mesh than the energies' moved an energy of adsorption by up to 0.03 eV (1.5%), a wider cell (where the site was the same) by 0.02 eV (0.8%), and more held layers by 0.02 eV (0.9%), where the percentages are of those energies' mean size. ", "method": "Plane-wave PAW DFT in our DFT code. rev-vdW-DF2 made the structures and vibrations, from starts that learned potentials proposed, and r²SCAN+rVV10, optB88-vdW and RPBE are single points on those structures. optB88-vdW is close kin to rev-vdW-DF2, so their agreement shows little. RPBE has no dispersion, so it binds large fragments too weakly, to the slab and to each other. A star marks what is adsorbed. Energies are electronic, with no zero-point energy unless they say so. PET-MAD ran with D3 dispersion. The slab is Mo64, with its lowest 32 atoms held, in a cell of 1.12 nm² by 22.5 Å, with a dipole correction. Its k-mesh is 2×2 shifted for structures and 3×3 for energies, which are extrapolated from a Gaussian smearing of 0.2 eV. Each energy had a search for lower electronic states. rev-vdW-DF2's also tested for a magnet, and the other methods have spin only where it found one. In a bond or a structure the slab's atoms are marked (s) and the layer's (l), and z is from the slab's highest atom under the layer alone. Atoms count as bonded within 1.22 times the sum of their covalent radii plus 0.1 Å, and hollows of different stacking aren't told apart. Wavenumbers are with the slab held still, so by the reduced mass the stretch of a bond to one of its atoms is too low, by up to about half where that atom is much the lighter. The layer is held still too, so the stretch of a heavy atom's bond to one of its light atoms can be several times too low. The layer's copies are spectators, and whatever the equation names is added to them. Every structure has that same count, which stay whole on the slab but are arranged anew, and its energy is taken against the layer alone, as its own search arranged it, which needn't be the lowest way. What is added can squeeze the spectators into the rest of a small cell, which can cost more than on a wide face at this coverage. Only a metal atom that is added, bare or in a complex, may bond to spectators, and not if one of its ligands is their like. Any other bond to one counts as another species, and so as another step. Whether such a layer would form, or last at a process's temperature, isn't tested here.", "the_layer_alone_in_rev-vdW-DF2": {"copies_by_their_bonds": {"Cl to 3 Mo": 6}}, "known_errors": ["Against 9 binding energies of H, O and small molecules on Ru, Rh and Ir, derived from measurements, the mean absolute error was 0.33 eV (29% of the mean size) in rev-vdW-DF2, 0.49 (43%) in r²SCAN+rVV10, 0.33 (29%) in optB88-vdW and 0.29 (25%) in RPBE. In rev-vdW-DF2, all of them were too strong. RPBE's error is mostly that of NH₃ and two alkanes, which it binds too weakly or not at all. In rev-vdW-DF2, 7 differences between them of over 0.2 eV (0.61 on average) were 25% off, and 100% had the right sign. So rev-vdW-DF2 missed our pass mark (0.2 eV and 25%, with differences under 50% off and 85% right in sign). Trends between faces are barely tested. No measured case had a halogen, a precursor or a large ligand, or was on Mo or a compound.", "That check is of clean faces. Among spectators only two values were checked, water's binding among O on Ru and CO's barrier to burning among O on Rh (with 0.44 of a layer, against the measured 0.5), and the mean absolute error was 0.18 eV (20% of the mean size) in rev-vdW-DF2, 0.33 (37%) in r²SCAN+rVV10, 0.18 (21%) in optB88-vdW and 0.27 (30%) in RPBE. These are too few for a pass.", "A lower arrangement may exist. A fragment that is no step's reactant has seldom had such a start.", "Of 161 random states and tops on covered faces, a search twice as long from another seed found one lower by over 0.1 eV for 29 (18%), by 1.12 eV at most, and only a higher one for 25. It found one for 1 of the 2 that had none.", "In 14 random cases with no spin in the narrower cells, VASP's r²SCAN+rVV10 gave the saddles' heights over their two ends within 0.008 eV of this program's on average (1.0% of their mean size), and 0.04 eV at worst."], "search": "The learned potential PET-MAD relaxed 72 starts, and then 32 changes to the lowest. Some were set aside, as it broke up (1 start). Another learned potential relaxed the lowest again. DFT relaxed 5 of the proposed structures.", "reaction": "CH4(g) + H2O(g) → CHOH* + 2 H2(g)", "its_energy_eV": {"covered": {"rev-vdW-DF2": 1.4, "r²SCAN+rVV10": 1.47, "optB88-vdW": 1.42, "RPBE": 2.18, "range": "0.78 eV, 48% of their mean size (0.07 eV without RPBE)", "signs": "agree"}, "clean": {"rev-vdW-DF2": 0.97, "r²SCAN+rVV10": 1.02, "optB88-vdW": 0.99, "RPBE": 1.75}}, "rise_from_the_clean_face_eV": {"rev-vdW-DF2": 0.44, "r²SCAN+rVV10": 0.45, "optB88-vdW": 0.42, "RPBE": 0.43, "range": "0.03 eV, 7% of their mean size (0.03 eV without RPBE)", "signs": "agree"}, "in_rev-vdW-DF2": {"bonded": "C to 3 Mo; H to 1 Mo", "bonded_on_the_clean_face": "C to 3 Mo; H to 1 Mo; O to 1 Mo", "bonds_to_the_slab_Å": {"C1–Mo(s)": [2.18, 2.24, 2.36], "H2–Mo(s)": [1.86]}, "own_bonds_Å": {"C1–H2": 1.2, "C1–O3": 1.39, "O3–H4": 0.98}, "bader_charge_e": -0.63, "bader_charges_e": {"C1": -0.11, "H2": -0.05, "O3": -1.03, "H4": 0.56}, "work_function_eV": {"the_layer_alone": 4.61, "with_it": 4.68}, "wavenumbers_cm-1": "96 173 282 293 309 428 558 1032 1215 1755 1914 3602", "to_the_nearest_spectators_Å": ["H4–Cl(l) 2.65", "H4–Cl(l) 2.83", "H2–Cl(l) 2.89"], "structure_Å": "C1 0.00 0.00 1.48; H2 -0.30 -1.16 1.64; O3 0.10 0.26 2.84; H4 0.44 1.17 2.96; Mo(s) -0.72 -1.34 -0.17; Mo(s) -1.54 1.18 0.13; Mo(s) 1.11 1.10 -0.04; Cl(l) 2.65 2.13 1.84; Cl(l) -1.32 3.11 1.90; Cl(l) 1.78 -3.15 1.84"}, "doubts": ["Some of these results are doubtful; see the notes after them."], "notes_on_the_results": {"doubts": ["In rev-vdW-DF2 1 of 5 starts of CHOH* on the clean face didn't stay as they were. The lowest of those became COH* + H*, 0.67 eV below the given state, which may be short-lived."]}, "run_times": ["a search for a fragment's layers with the learned potential PET-MAD (80 atoms): 1,005 s on 16 vCPUs (AMD EPYC).", "anneals by molecular dynamics, and relaxations with a learned potential, and not DFT (70 atoms): 75 s on one shared H100.", "relaxations with a learned potential, and not DFT, 2 runs (70 to 74 atoms): 1 s each on one shared H100.", "rev-vdW-DF2 relaxation of a slab in our DFT code, 9 runs (70 to 74 atoms): 36 to 543 s each on 16 vCPUs (AMD EPYC, Intel Xeon).", "rev-vdW-DF2 single point on a slab in our DFT code, with a search for lower electronic states, 3 runs (70 to 74 atoms): 20 to 395 s each on 16 vCPUs (AMD EPYC).", "a search for a fragment's poses with the learned potential PET-MAD (68 atoms): 107 s on 16 vCPUs (AMD EPYC).", "a search for a fragment's poses among spectators with the learned potential PET-MAD (74 atoms): 369 s on 16 vCPUs (Intel Xeon).", "r²SCAN+rVV10 single point on a slab in our DFT code, with a search for lower electronic states, 2 runs (70 to 74 atoms): 107 to 604 s each on 16 vCPUs (AMD EPYC, Intel Xeon).", "optB88-vdW single point on a slab in our DFT code, with a search for lower electronic states, 2 runs (70 to 74 atoms): 40 to 66 s each on 16 vCPUs (AMD EPYC).", "RPBE single point on a slab in our DFT code, with a search for lower electronic states, 2 runs (70 to 74 atoms): 29 to 63 s each on 16 vCPUs (AMD EPYC).", "rev-vdW-DF2 force constants of an adsorbate by finite differences in our DFT code (74 atoms): 987 s on 16 vCPUs (Intel Xeon)."]}